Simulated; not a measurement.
{"formula": "Bi3Ru3O11", "space_group": "Pn-3", "property": "electric field gradients and quadrupole couplings", "method": {"name": "r²SCAN", "program": "dft", "known_error": "In our tests on 74 crystals, none a known magnet or with a U, 83 quadrupole couplings lay typically 10% from the measured ones, but small ones can be far off, and in four salts with nearly degenerate d orbitals Fe's Mössbauer splittings were mostly 1.6 to 3 times too large."}, "notes": ["The gradients are for atoms at rest. Vzz is the tensor's principal value of largest size. A coupling is the size of eQVzz/h, for the isotope's tabulated quadrupole moment Q (Stone, IAEA, INDC(NDS)-0833, 2021, and for Bi arXiv:2503.19488). A site's number counts its element's sites in the structure's order. The gradients are calculated with harder PAW data than usual, which can change the gradients at elements other than Bi by about a tenth.", "Spin–orbit coupling is left out, which can move the gradients at and beside Bi. In our tests it moved some heavy elements' by next to nothing, and Bi's in Bi₂Se₃ by over half.", "The remaining notes are on the crystal's structure and ground state.", "Without a U, r²SCAN can turn an insulating oxide or halide with moments into a metal.", "The magnetic orders were compared without spin–orbit coupling, which is strong on Ru, and can change which is lowest.", "r²SCAN can give a metal moments that are too large, or that the real one lacks, and can choose the wrong order."], "caution": "Some of these results are doubtful; see the notes after them.", "structure": {"origin_choice": 2, "cell": {"a": 9.312}, "sites": [["Bi", "4b", 0, 0, 0], ["Bi", "8e", 0.3837, 0.3837, 0.3837], ["Ru", "12g", 0.113, 0.75, 0.25], ["O", "8e", 0.1475, 0.1475, 0.1475], ["O", "12f", 0.59, 0.25, 0.25], ["O", "24h", 0.0364, 0.1002, 0.7561]], "relaxed_in": "r²SCAN", "starting_structure": "a measured one from the Crystallography Open Database"}, "values": {"sites": {"Bi1": {"Vzz_1e21_V_per_m2": -6.04, "asymmetry": 0.26, "isotope": "209Bi", "quadrupole_coupling_size_MHz": 61.7, "highest_NQR_line_MHz": 10.2}, "Bi2": {"Vzz_1e21_V_per_m2": -54.2, "asymmetry": 0.06, "Vzz_axis": "along ⟨111⟩", "isotope": "209Bi", "quadrupole_coupling_size_MHz": 553, "highest_NQR_line_MHz": 92.2}, "Ru": {"Vzz_1e21_V_per_m2": 11.6, "asymmetry": 0.44, "isotope": "101Ru", "quadrupole_coupling_size_MHz": 129, "highest_NQR_line_MHz": 37.3}, "O1": {"Vzz_1e21_V_per_m2": -1.76, "asymmetry": 0.0, "isotope": "17O", "quadrupole_coupling_size_MHz": 1.09, "highest_NQR_line_MHz": 0.326}, "O2": {"Vzz_1e21_V_per_m2": -8.33, "asymmetry": 0.53, "isotope": "17O", "quadrupole_coupling_size_MHz": 5.16, "highest_NQR_line_MHz": 1.47}, "O3": {"Vzz_1e21_V_per_m2": 6.05, "asymmetry": 0.38, "isotope": "17O", "quadrupole_coupling_size_MHz": 3.75, "highest_NQR_line_MHz": 1.09}}}, "ground_state": {"method": "r²SCAN", "program": "dft", "energy_above_hull_meV_per_atom": 0, "magnetic_order": "ferrimagnetic", "kind_of_order_is_decided_in_this_method": false}, "notes_on_the_results": {"notes": ["By Löwdin's projections, Bi1's p orbital along the axis of Vzz holds 0.52 electrons, and the two across it 0.51 each on average; Bi2's p orbital along the axis of Vzz holds 0.65 electrons, and the two across it 0.49 each on average. These counts move charge from anions to cations, so they compare only between sites with like neighbours, and to about 0.03 electron. In our tests an imbalance of under 0.2 electron followed the gradient poorly.", "At Ru, O1, O2 and O3, a coarser mesh of k-points may change the gradient by up to a quarter, or by 0.04 × 10²¹ V/m² where it is small.", "The gradients are those of the magnetic state, whose order, uneven filling of the orbitals or slight distortion can give a site a gradient or an asymmetry that the structure's symmetry forbids. Where it makes a site's atoms differ, the largest is given. Vzz runs from −6.04 to +5.53 at Bi1, from +5.6 to +11.6 at Ru, from −1.76 to −1.69 at O1, from −8.33 to −8.04 at O2 and from +5.58 to +6.05 at O3. An NQR line leaves out the hyperfine field of that order, which would split it.", "The remaining notes are on the crystal's structure and ground state.", "One compound that might be among its lowest competing phases, Bi₁₅Ru₁₆O₅₅ (from the Materials Project, space group Cm, with 172 atoms in its primitive cell), went uncalculated, so the energy above the hull may be too low.", "The magnetic order is undecided, since the lowest states are too close to rank with confidence.", "In its magnetic order, a distortion shifts atoms by up to 0.03 Å, which is averaged out in the structure that is given."]}, "run_times": {"this_property": ["r²SCAN single point with electric field gradients (68 atoms, 128 k-points, spin-polarised, 800 eV cutoff): 8.0 min on 32 vCPUs (AMD EPYC).", "r²SCAN single point with electric field gradients (68 atoms, 81 k-points, spin-polarised, 800 eV cutoff): 8.4 min on 16 vCPUs (AMD EPYC).", "r²SCAN single point (68 atoms, 108 k-points, spin-polarised): 4.7 min on 16 vCPUs (AMD EPYC).", "Together these used 7.7 vCPU-hours."]}}